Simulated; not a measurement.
{"formula": "Sr4HfO6", "space_group": "R-3c", "property": "elastic stiffness", "method": {"name": "r²SCAN, from the stresses under strains of about 1% with the atoms relaxed, at 0 K", "program": "dft", "known_error": "In our tests of r²SCAN on semiconductors and insulators without moments, the bulk modulus was typically 6% from the measured one (167 crystals), and the shear modulus 4%, mostly too high (57)."}, "notes": ["The constants are the independent ones, in Voigt's notation, with x along a and y in the plane of a and b.", "The first three moduli are a polycrystal's, as Hill's means of Reuss's and Voigt's bounds, and they give the sound speeds and the Debye temperature. The hydrostatic bulk modulus is a single crystal's, in the limit of zero pressure. The minimum conductivity is Cahill's estimate of what vibrations alone would carry in the same solid fully disordered, at high temperature, and isn't the crystal's.", "An elastically stable crystal can still have unstable vibrations.", "The values leave out spin–orbit coupling.", "The remaining notes are on the crystal's structure and ground state.", "The gap in r²SCAN is typically 20 to 30% too narrow, by our tests."], "values": {"bulk_modulus_GPa": 96.6, "shear_modulus_GPa": 51.9, "young_modulus_GPa": 132, "poisson_ratio": 0.27, "elastically_stable": true, "elastic_constants_GPa": {"C11": 149, "C12": 66.4, "C13": 52.6, "C33": 241, "C44": 53.7, "C14": 7.3}, "density_g_per_cm3": 6.02, "hydrostatic_bulk_modulus_GPa": 95.2, "bulk_modulus_bounds_GPa": [95.2, 97.9], "shear_modulus_bounds_GPa": [49.7, 54.2], "universal_anisotropy_index": 0.48, "bulk_over_shear_modulus": 1.86, "young_moduli_along_x_y_z_GPa": [113, 113, 215], "linear_compressibilities_along_x_y_z_per_TPa": [4.07, 4.07, 2.38], "longitudinal_sound_speed_km_per_s": 5.25, "transverse_sound_speed_km_per_s": 2.94, "mean_sound_speed_km_per_s": 3.27, "debye_temperature_K": 389, "minimum_lattice_thermal_conductivity_W_per_m_K": 0.99}, "structure": {"cell": {"a": 9.924, "c": 12.12}, "sites": [["Sr", "6a", 0, 0, 0.25], ["Sr", "18e", 0.3572, 0, 0.25], ["Hf", "6b", 0, 0, 0], ["O", "36f", 0.0271, 0.1838, 0.3984]], "relaxed_in": "r²SCAN", "starting_structure": "a calculated one from the Alexandria database"}, "ground_state": {"method": "r²SCAN", "program": "dft", "energy_above_hull_meV_per_atom": 66, "magnetic_order": "none"}, "run_times": {"this_property": ["r²SCAN relaxation in a fixed cell for the elastic constants, 5 runs (22 atoms, 54 k-points): from 8 s (1 step) to 21 s (5 steps) on 16 vCPUs (AMD EPYC), summing to 83 s."]}}